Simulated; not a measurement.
{"formula": "NiV2O6", "space_group": "P4_2/mnm", "property": "effective masses", "method": {"name": "r²SCAN+U without spin–orbit coupling or phonons, as the bare bands' conductivity masses, averaged over each edge's carriers at 300 K", "program": "The DFT code and BoltzTraP2 26.3.1", "known_error": "We have no test on magnets, whose masses depend strongly on the functional and the U."}, "notes": ["A carrier's mass is the harmonic mean over directions.", "The distance to the next band is the least at one k-point, among the states within 0.1 eV of the edge.", "The masses are averaged over magnetic domains.", "The moments are held in their order, which a real crystal may have lost at 300 K. Another order, even of nearly the same energy, can halve or double a heavy mass.", "These masses can depend strongly on the U, and with the same U two codes differed by a quarter in one of our tests. Real carriers in such a crystal may hop as small polarons, which are left out.", "The remaining notes are on the crystal's structure and ground state.", "In our tests on oxides of divalent Mn or Ni, the gap in r²SCAN with a U was mostly too narrow, by up to 1.8 eV.", "r²SCAN+U can choose the wrong magnetic order, or give one to a crystal that really has none."], "caution": "Some of these results are doubtful; see the notes after them.", "structure": {"cell": {"a": 4.558, "c": 8.483}, "sites": [["Ni", "2a", 0, 0, 0], ["V", "4e", 0, 0, 0.3286], ["O", "4f", 0.315, 0.315, 0], ["O", "8j", 0.2956, 0.2956, 0.3191]], "relaxed_in": "r²SCAN+U (U = 2.4 eV on Ni and 1 eV on V)", "starting_structure": "a calculated one from the Open Quantum Materials Database"}, "values": {"electron_mass_mₑ": 1.7, "electron_masses_by_direction_mₑ": {"in the ab plane": 2.6, "along c": 1.0}, "electron_density_of_states_mass_mₑ": 2.1, "effective_density_of_conduction_states_at_300_K_per_cm3": 7.7e+19, "distance_to_the_next_conduction_band_of_its_spin_eV": 0.06, "hole_mass_mₑ": 2.7, "hole_masses_by_direction_mₑ": {"in the ab plane": 2.5, "along c": 3.4}, "hole_density_of_states_mass_mₑ": 4.4, "effective_density_of_valence_states_at_300_K_per_cm3": 2.3e+20, "distance_to_the_next_valence_band_of_its_spin_eV": 0.0}, "ground_state": {"method": "r²SCAN+U", "program": "dft", "energy_above_hull_meV_per_atom": 95, "magnetic_order": "antiferromagnetic"}, "notes_on_the_results": {"notes": ["The gap of these bands, 0.83 eV, is well under HSE06's, 1.54, but HSE06 can overstate the gaps of such compounds, so either may be the nearer.", "The magnetic cell is twice as large as the crystal's primitive cell. That folds the bands, so the next band can be the same one, brought from another wavevector.", "The remaining notes are on the crystal's structure and ground state.", "Another structure of this formula, a measured one (COD 2002496) in space group P-1, lies 94 meV per atom below the crystal."]}, "run_times": {"this_property": ["r²SCAN+U single point with band energies, 8 runs (36 atoms, 96 k-points, spin-polarised): from 63 s (bands at 43 k-points) to 4.5 min (bands at 246 k-points) on 16 vCPUs (AMD EPYC), summing to 20 min.", "BoltzTraP2, band interpolation and Boltzmann transport (36 atoms, 20 bands, 504 irreducible k-points): 22 s on 4 vCPUs (Intel Xeon).", "Together these used 5.5 vCPU-hours."]}}